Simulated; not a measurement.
{"formula": "Ag2Hg7P8Br6", "space_group": "C2/m", "property": "electric field gradients and quadrupole couplings", "method": {"name": "r²SCAN", "program": "dft", "known_error": "These runs use's own PAW data, which differ from the ground state's."}, "notes": ["The gradients are for atoms at rest. Vzz is the tensor's principal value of largest size. A coupling is the size of eQVzz/h, for the isotope's tabulated quadrupole moment Q (Stone, IAEA, INDC(NDS)-0833, 2021). A site's number counts its element's sites in the structure's order.", "Spin–orbit coupling is left out, which can move the gradients at and beside Hg. In our tests it moved some heavy elements' by next to nothing, and Bi's in Bi₂Se₃ by over half.", "The remaining notes are on the crystal's structure and ground state.", "r²SCAN puts Cu's and Ag's filled d levels too high, so such a compound's gap is typically 0.6 to 1.1 eV too narrow, and can close."], "values": {"sites": {"Ag": {"Vzz_1e21_V_per_m2": -5.8, "asymmetry": 0.48}, "Hg1": {"Vzz_1e21_V_per_m2": -42.9, "asymmetry": 0.01, "Vzz_axis": "towards a neighbouring P", "isotope": "201Hg", "quadrupole_coupling_size_MHz": 402, "highest_NQR_line_MHz": 201}, "Hg2": {"Vzz_1e21_V_per_m2": -70.5, "asymmetry": 0.16, "Vzz_axis": "towards a neighbouring P", "isotope": "201Hg", "quadrupole_coupling_size_MHz": 660, "highest_NQR_line_MHz": 331}, "Hg3": {"Vzz_1e21_V_per_m2": -73.2, "asymmetry": 0.12, "Vzz_axis": "towards a neighbouring P", "isotope": "201Hg", "quadrupole_coupling_size_MHz": 685, "highest_NQR_line_MHz": 343}, "P1": {"Vzz_1e21_V_per_m2": -4.38, "asymmetry": 0.55}, "P2": {"Vzz_1e21_V_per_m2": 4.52, "asymmetry": 0.0}, "P3": {"Vzz_1e21_V_per_m2": -7.08, "asymmetry": 0.73}, "Br1": {"Vzz_1e21_V_per_m2": -10.1, "asymmetry": 0.58, "isotope": "79Br", "quadrupole_coupling_size_MHz": 75.7, "highest_NQR_line_MHz": 39.9}, "Br2": {"Vzz_1e21_V_per_m2": 11.7, "asymmetry": 0.5, "isotope": "79Br", "quadrupole_coupling_size_MHz": 87.6, "highest_NQR_line_MHz": 45.5}}}, "structure": {"cell": {"a": 12.947, "b": 11.004, "c": 8.174, "beta": 101.17}, "sites": [["Ag", "4e", 0.25, 0.25, 0], ["Hg", "2c", 0, 0, 0.5], ["Hg", "4i", 0.2724, 0, 0.3701], ["Hg", "8j", 0.0511, 0.3186, 0.2637], ["P", "4i", 0.0862, 0, 0.2463], ["P", "4i", 0.4367, 0, 0.568], ["P", "8j", 0.0808, 0.1569, 0.0764], ["Br", "4i", 0.3549, 0, 0.0423], ["Br", "8j", 0.1575, 0.2057, 0.6481]], "relaxed_in": "r²SCAN", "starting_structure": "a measured one from the Crystallography Open Database"}, "ground_state": {"method": "r²SCAN", "program": "dft", "energy_above_hull_meV_per_atom": 0, "magnetic_order": "none"}, "notes_on_the_results": {"notes": ["We haven't compared a gradient at Hg1, Hg2 and Hg3 with measurement, so the known error doesn't cover it."]}, "run_times": {"this_property": ["r²SCAN single point with electric field gradients (23 atoms, 75 k-points): 69 s on 4 vCPUs (Intel Xeon)."]}}